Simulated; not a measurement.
{"formula": "Fe2CoB2", "space_group": "Immm", "property": "plasma frequency and Fermi velocity", "method": {"name": "r²SCAN", "program": "The DFT code and BoltzTraP2 26.3.1", "known_error": "In our tests on 28 metals, its plasma frequencies missed the measured ones by 13% in the median and were mostly too high, most of all in the magnets Fe and FeSn, at 1.7 and 2.6 times the measured."}, "notes": ["BoltzTraP2 interpolated the bands from 766 irreducible k-points. The sums over the Fermi surface are at 300 K, without spin–orbit coupling. The plasma frequency is Drude's, unscreened. All electrons are taken to have one mean free path λ, which isn't calculated. Correlations that make electrons heavier are left out.", "These are the figures of the magnetic order that is given, and can change much with that order.", "The remaining notes are on the crystal's structure and ground state.", "r²SCAN puts the magnetic metals Cr, Fe and Co too low in energy beside many of their compounds, so one that has been made can seem unstable, most of all where that element is among its competing phases.", "r²SCAN can give a metal moments that are too large, or that the real one lacks, and can choose the wrong order."], "structure": {"cell": {"a": 3.057, "b": 4.369, "c": 6.496}, "sites": [["Fe", "4i", 0, 0, 0.2984], ["Co", "2b", 0, 0.5, 0.5], ["B", "4g", 0, 0.2987, 0]], "relaxed_in": "r²SCAN", "starting_structure": "a calculated one from the Alexandria database"}, "values": {"plasma_frequency_eV": 5.19, "rms_fermi_velocity_1e5_m_per_s": 3.58, "resistivity_times_mean_free_path_1e-16_ohm_m2": 7.85, "lowest_plasma_frequency_eV": 4.47, "highest_plasma_frequency_eV": 5.83, "resistivity_times_mean_free_path_along_best_axis_1e-16_ohm_m2": 6.23, "resistivity_times_mean_free_path_along_worst_axis_1e-16_ohm_m2": 10.4, "spin_polarisation_of_current_percent": 27}, "ground_state": {"method": "r²SCAN", "program": "dft", "energy_above_hull_meV_per_atom": 89, "magnetic_order": "ferromagnetic"}, "notes_on_the_results": {"notes": ["The plasma frequency is 5.83 eV along a, 5.18 along b and 4.47 along c, with a root mean square of 5.19.", "The resistivity times λ is 6.23 × 10⁻¹⁶ Ω m² along a, 7.95 along b and 10.4 along c, with a harmonic mean of 7.85.", "The mean plasma frequency is 4.14 eV for the majority spin and 3.13 eV for the minority spin, which add in squares. In these sums the two spins have 0.13 and 0.57 states per eV and atom, with root-mean-square velocities of 6.62 and 2.39 × 10⁵ m/s. With one relaxation time, the current's spin polarisation is 27%, in favour of the majority spin."]}, "run_times": {"this_property": ["r²SCAN single point with band energies, 3 runs (5 atoms, 2,048 k-points, spin-polarised): from 11 s (bands at 283 k-points) to 12 s (bands at 766 k-points) on 16 vCPUs (AMD EPYC), summing to 34 s.", "BoltzTraP2, band interpolation and Boltzmann transport, 2 runs (5 atoms, 9 bands): 15 s (766 irreducible k-points) and 16 s (283 irreducible k-points) on 4 vCPUs (AMD EPYC).", "Together these used 11 vCPU-minutes."]}}